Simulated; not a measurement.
{"formula": "K4InPu3O12", "space_group": "P-1", "property": "Bader charges", "method": {"name": "r²SCAN+U (U = 1 eV on Pu), with Bader's analysis of the density", "program": "our DFT code", "known_error": "In our tests on over 100 crystals, our DFT code's and VASP's mean charges of an element differed by 0.01 e in the median, and by about 0.3 e at most, in perchlorates, where our DFT code's match a calculation with all the electrons."}, "notes": ["Sites are numbered by element in the order of the structure's list, and are given only where an element's atoms differ by 0.05 e or more.", "A Bader charge is not an oxidation state: in a salt it's usually smaller, and in an alloy it also counts how the atoms share the space.", "Our own script averages the atoms' charges, and gives any maximum of the density on a bond between two like atoms of a non-metal or metalloid to those atoms.", "The values leave out spin–orbit coupling.", "The remaining notes are on the crystal's structure and ground state.", "The crystal's structure is within 0.1 Å of space group C2/m.", "With spin–orbit coupling a gap in r²SCAN+U is usually too narrow, so it needn't be nearer the real one than the gap without.", "r²SCAN+U can choose the wrong magnetic order, or give one to a crystal that really has none.", "With a U, an order of the f orbitals can distort a crystal far more than it really does."], "caution": "The crystal's structure or ground state is in some doubt; see the notes after the results.", "structure": {"cell": {"a": 7.298, "b": 7.317, "c": 7.318, "alpha": 109.36, "beta": 109.61, "gamma": 109.33}, "sites": [["K", "1a", 0, 0, 0], ["K", "1e", 0.5, 0.5, 0], ["K", "1f", 0.5, 0, 0.5], ["K", "1g", 0, 0.5, 0.5], ["In", "1b", 0, 0, 0.5], ["Pu", "1c", 0, 0.5, 0], ["Pu", "1d", 0.5, 0, 0], ["Pu", "1h", 0.5, 0.5, 0.5], ["O", "2i", 0.0008, 0.7326, 0.236], ["O", "2i", 0.2454, 0.7575, 0.9898], ["O", "2i", 0.251, 0.5106, 0.2401], ["O", "2i", 0.2573, 0.2634, 0.4906], ["O", "2i", 0.2614, 0.0107, 0.7529], ["O", "2i", 0.4997, 0.2634, 0.2646]], "relaxed_in": "r²SCAN+U (U = 1 eV on Pu)", "starting_structure": "a calculated one from the Alexandria database"}, "values": {"mean_charges_e": {"K": 0.85, "In": 1.99, "Pu": 2.66, "O": -1.12}, "charges_of_unlike_sites_e": {"Pu1": 2.69, "Pu2": 2.6, "Pu3": 2.69, "O1": -1.08, "O2": -1.13, "O3": -1.1, "O4": -1.09, "O5": -1.19, "O6": -1.1}, "mean_basin_volumes_Å3": {"K": 17.8, "In": 12.2, "Pu": 14.0, "O": 14.7}}, "ground_state": {"method": "r²SCAN+U", "program": "our DFT code", "energy_above_hull_meV_per_atom": 51, "magnetic_order": "antiferromagnetic", "kind_of_order_is_decided_in_this_method": false}, "notes_on_the_results": {"notes": ["The remaining notes are on the crystal's structure and ground state.", "The crystal's relaxation began in space group Im-3m with 20 atoms in the primitive cell, and didn't keep that symmetry.", "The ground state's moments on plutonium are the spins alone, without the orbital moments that spin–orbit coupling brings. The real moments on plutonium, and their order, may be quite different, or they may vanish.", "The magnetic order is undecided, since the lowest states are too close to rank with confidence.", "The gap depends on the order: in r²SCAN+U and on the same k-points, another state, with a net moment of 1.0 μB per formula unit, has a gap that is 0.07 eV narrower.", "The ground state's band edges weren't searched for again with spin–orbit coupling, so its gap with that may be too wide."]}, "run_times": {"this_property": ["Our DFT code, r²SCAN+U single point with Bader charges (40 atoms, 90 k-points, spin-polarised): 4.0 min on 16 vCPUs (Intel Xeon)."]}}